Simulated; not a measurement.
{"material": "amorphous Y₃₉Si₃₇Sr₂₄ oxide", "family": "silicate, aluminate and oxynitride glasses", "design": {"Al": 0, "Mg": 0, "Sr": 24, "La": 0, "Y": 39, "Sc": 0, "Ta": 0, "Ti": 0, "nitrogen": 0}, "nominal_atomic_percent": {"Y": 15.21, "Si": 14.43, "Sr": 9.36, "O": 61.01}, "method": "A learned potential (a NEP fitted to r²SCAN) cooled 16 melts of about 400 atoms from 3648 K at 7 K/ps in LAMMPS. Anions were kept from pairing in the melts, and any percentage of N in the name is of the anions. The densities and neighbours are the potential's, at 300 K, over the 16 that stayed amorphous. The mean coordination counts the anions around a cation, which lie within 2.1 Å of Si, 3.3 Å of Sr and 3 Å of Y. The neighbours are counted in the same way. The rest are means over small cells, which the potential quenched faster. r²SCAN in the DFT code relaxed the atoms without spin, in a cell whose volume the potential had set, and HSE06 was run on the result. A gap lies between a cell's highest filled and lowest empty levels at Γ, so tail and defect states count. The formation energy is from the elements' crystals and O₂ and N₂ molecules, with no correction. The quench is many orders of magnitude faster than any real melt's, and the glass has no hydrogen or pores, so a deposited film may be denser or lighter. This composition may crystallise or unmix when it is really melted.", "check_against_measurements": {"summary": "This method's density was compared with 56 measurements on bulk silicate, aluminate and oxynitride glasses, of which 23 were new after the potential's last refit. It was 4% low on average and 11% low at worst, in the only glass with Ta, and a change between two glasses was off by 3.7% (root mean square). Only one glass had Ti, and every one with nitrogen also had Mg, Sr, Sc, Y or La. The number density is the same quantity over the known mean mass, so it has the same errors. No deposited film was compared, and nor was any gap, formation energy or coordination number.", "properties": {"density": {"bar": "met", "least_change_taken_as_resolved": "8%"}, "number density": {"bar": "met", "least_change_taken_as_resolved": "8%"}}}, "density_g_per_cm3": {"mean": 4.099, "standard_error": 0.008}, "atoms_per_nm3": {"mean": 69.471, "standard_error": 0.141}, "mean_coordination": {"mean": 5.759, "standard_error": 0.014}, "formation_energy_ev_per_atom": {"mean": -3.393, "standard_error": 0.006}, "r2scan_gap_ev": {"mean": 4.279, "standard_error": 0.035}, "hse06_gap_ev": {"mean": 5.284, "standard_error": 0.044}, "each_glass_density_g_per_cm3": [4.065, 4.113, 4.091, 4.104, 4.156, 4.096, 4.116, 4.092, 4.105, 4.052, 4.106, 4.03, 4.107, 4.081, 4.142, 4.12], "neighbours": {"Si": {"O": {"number": 4.0, "distance_angstrom": 1.639}}, "Sr": {"O": {"number": 7.247, "distance_angstrom": 2.681}}, "Y": {"O": {"number": 6.512, "distance_angstrom": 2.357}}}, "small_cells": {"asked": 6, "relaxed": 6, "with_hse06": 6, "whose_relaxation_ended_early": 0, "with_crystalline_order": 0}, "run_times": ["a learned potential's quench at 7 K/ps in LAMMPS, 4 melts to a run, 4 runs (398 to 402 atoms): 2,899 to 3,041 s each on 4 vCPUs (AMD EPYC).", "a learned potential's quench of 6 small cells in LAMMPS (80 atoms): 173 s on 4 vCPUs (AMD EPYC).", "r²SCAN relaxation, 6 runs (77 to 82 atoms): 38 to 109 s each on 16 vCPUs (Intel Xeon).", "r²SCAN single point, 6 runs (77 to 82 atoms): 8 to 16 s each on 16 vCPUs (Intel Xeon).", "HSE06 single point, 6 runs (77 to 82 atoms): 21 to 38 s each on 16 vCPUs (Intel Xeon)."]}